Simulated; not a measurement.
{"formula": "KPbMoF6", "space_group": "P-31c", "property": "refractive index and optical absorption", "method": {"name": "r²SCAN+U by independent particles, moved to HSE06's gap, without excitons, local fields, phonons or spin–orbit coupling", "program": "dft", "known_error": "We have no test on magnets, and in our tests on 54 other crystals with direct gaps over 1.2 eV, it missed the refractive index measured below the gap by 3% on average."}, "notes": ["In a magnet one shift for all transitions is crude, and those within an ion's own shell, which colour many such crystals, are missing. With Pb, spin–orbit coupling could lower the edge by anything from almost nothing to about 1.2 eV, and no value from this spectrum is corrected for that. If p, d or f levels of Pb form a band edge, spin–orbit coupling mixes them, which can brighten a weak or forbidden transition, though not one that parity forbids.", "Spin–orbit coupling, which is left out, may change the gap and this spectrum.", "The onsets share the error of HSE06's gap. In our one test on a magnet of a 4d or 5d metal HSE06's gap was about 2 eV wider than the measured one, and in 44 magnetic insulators of 3d metals it missed by 0.7 eV on average.", "The remaining notes are on the crystal's structure and ground state.", "The gap in r²SCAN+U may be too narrow, but a U on Mo or W can also open a gap in a crystal that is really a metal.", "r²SCAN+U can choose the wrong magnetic order, or give one to a crystal that really has none."], "caution": "The crystal's structure or ground state is in some doubt; see the notes after the results.", "structure": {"cell": {"a": 6.24, "c": 9.659}, "sites": [["K", "2b", 0, 0, 0], ["Pb", "2c", "1/3", "2/3", 0.25], ["Mo", "2d", "2/3", "1/3", 0.25], ["F", "12i", 0.0467, 0.3874, 0.6376]], "relaxed_in": "r²SCAN+U (U = 2.7 eV on Mo)", "starting_structure": "a calculated one from the Alexandria database"}, "values": {"refractive_index_at_long_wavelengths": 1.6, "electronic_permittivity": 2.57, "refractive_index_at_589_nm": 1.63, "refractive_index_at_589_nm_by_polarisation": {"across c": 1.65, "along c": 1.59}, "birefringence_at_long_wavelengths": 0.055, "birefringence_at_589_nm": 0.057, "abbe_number": 34, "onset_of_direct_absorption_at_1_per_μm_eV": 3.69, "onset_above_band_gap_eV": 0.09, "onset_of_direct_absorption_at_10_per_μm_eV": 5.78, "direct_absorption_at_589_nm_per_μm": 0, "efficiency_of_an_ideal_solar_cell_0.5_μm_thick_by_direct_absorption_percent": 0.5}, "ground_state": {"method": "r²SCAN+U", "program": "dft", "energy_above_hull_meV_per_atom": 41, "magnetic_order": "ferromagnetic", "kind_of_order_is_decided_in_this_method": false}, "notes_on_the_results": {"notes": ["Every transition is moved up by 0.05 eV, which makes the least direct gap 3.66 eV, as in HSE06. The band gap in HSE06 is 3.60 eV, and without phonons nothing is absorbed between the two.", "The transition across r²SCAN+U's least direct gap, at Γ, is weak: its Kane energy 2|p|²/m is 0.04 eV, as a mean over polarisations (0.00 across c and 0.11 along c). The first transition at that point whose mean Kane energy is 1 eV or more lies 2.06 eV higher.", "The polarisations' onsets lie close together: their spread, from where one reaches 1 per μm to where all do, is 0.07 eV.", "Up to 11 eV, the mean ε₂, smoothed by 0.1 eV, has 5 peaks, of which the lowest in energy and the most prominent are 0.27 at 4.8 eV, 1.6 at 6.0 eV, 2.6 at 7.5 eV and 3.7 at 8.9 eV.", "The remaining notes are on the crystal's structure and ground state.", "The magnetic order is undecided, since the lowest states are too close to rank with confidence."]}, "run_times": {"this_property": ["HSE06 single point with band energies (18 atoms, 18 k-points, bands at 3 k-points, spin-polarised): 89 s on 16 vCPUs (Intel Xeon).", "PBEsol+U single point (18 atoms, 12 k-points, spin-polarised): 10 s on 4 vCPUs (Intel Xeon).", "HSE06 single point (18 atoms, 18 k-points, spin-polarised): 26 s on 16 vCPUs (Intel Xeon).", "r²SCAN+U single point with independent-particle optics (18 atoms, 144 k-points, 157 bands, k·p interpolation between the k-points, spin-polarised): 51 s on 16 vCPUs (Intel Xeon).", "r²SCAN+U single point with independent-particle optics (18 atoms, 144 k-points, 1 k-point for the optics, 45 empty bands, spin-polarised): 29 s on 16 vCPUs (Intel Xeon).", "Together these used 53 vCPU-minutes."]}}